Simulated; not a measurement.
{"series": "desorption of a radical, as the crystal changes (reaction: CH₃* → CH₃(g); face: (110); cover of the other sites: none; other atom's group: nothing)", "what_changes": "the crystal", "about": "These values are gathered from the members' own records, and the series may have further members that aren't given here. A pair of members is compared in the methods that have both. The methods disagree on it if two put it in opposite orders, each by more than any stated margin, and it's otherwise too close to tell if one is within that margin. Signs are counted likewise. A percentage is null where the mean size is within the margin. Agreement between methods doesn't show that they're right.", "quantities": [{"quantity": "the desorption energy, in eV", "methods_and_checks": ["Plane-wave PAW DFT on slabs in the DFT code, with no zero-point terms. A learned potential proposed the structures, r²SCAN+rVV10 converged them, and any other method is a single point on those. Too few measurements were found to check this sort of step. Against the measured barrier to methyl's desorption from GaAs(001), whose face and coverage needn't be ours, r²SCAN+rVV10 was 0.37 eV too low (19% of its size). On the same structures the error was 0.26 eV (13%) in HSE06-D3(BJ), 0.36 eV (18%) in rev-vdW-DF2, 0.74 eV (38%) in RPBE. RPBE has no dispersion term, so can put a state that dispersion binds, as it does a large adsorbed molecule, far too high. The methods' agreement is therefore also counted without it."], "members": [{"member": "AlAs, at a surface Al atom", "r²SCAN+rVV10": 1.5, "HSE06-D3(BJ)": 1.59, "rev-vdW-DF2": 1.59, "RPBE": 1.2}, {"member": "AlSb, at a surface Al atom", "r²SCAN+rVV10": 1.77, "HSE06-D3(BJ)": 1.87, "rev-vdW-DF2": 1.83, "RPBE": 1.48}, {"member": "GaAs, at a surface Ga atom", "r²SCAN+rVV10": 1.35, "HSE06-D3(BJ)": 1.43, "rev-vdW-DF2": 1.41, "RPBE": 1.0}, {"member": "GaP, at a surface Ga atom", "r²SCAN+rVV10": 1.27, "HSE06-D3(BJ)": 1.33, "rev-vdW-DF2": 1.34, "RPBE": 0.91}, {"member": "GaSb, at a surface Ga atom", "note": "The program warned of one of its states in HSE06-D3(BJ).", "r²SCAN+rVV10": 1.5, "HSE06-D3(BJ)": 1.45, "rev-vdW-DF2": 1.65, "RPBE": 1.25}, {"member": "InAs, at a surface In atom", "r²SCAN+rVV10": 1.03, "HSE06-D3(BJ)": 1.13, "rev-vdW-DF2": 1.13, "RPBE": 0.78}, {"member": "InP, at a surface In atom", "r²SCAN+rVV10": 1.0, "HSE06-D3(BJ)": 1.09, "rev-vdW-DF2": 1.1, "RPBE": 0.73}, {"member": "InSb, at a surface In atom", "r²SCAN+rVV10": 1.17, "HSE06-D3(BJ)": 1.27, "rev-vdW-DF2": 1.26, "RPBE": 0.93}], "agreement": {"margin": 0.03, "all methods but RPBE": {"on_each_member's_sign": {"agree": 8, "disagree": 0}, "on_each_pair's_order": {"agree": 25, "disagree": 1, "too_close_to_tell": 2}}, "all methods": {"on_each_member's_sign": {"agree": 8, "disagree": 0}, "on_each_pair's_order": {"agree": 24, "disagree": 1, "too_close_to_tell": 3}}, "HSE06-D3(BJ) against r²SCAN+rVV10": {"on_each_member's_sign": {"agree": 8, "disagree": 0}, "on_each_pair's_order": {"agree": 25, "disagree": 0, "too_close_to_tell": 3}, "mean_difference": 0.0713, "mean_absolute_difference_as_percent_of_the_mean_size": 6.3, "mean_absolute_difference_in_changes_between_members_as_percent_of_their_mean_size": 14.9}, "rev-vdW-DF2 against r²SCAN+rVV10": {"on_each_member's_sign": {"agree": 8, "disagree": 0}, "on_each_pair's_order": {"agree": 26, "disagree": 0, "too_close_to_tell": 2}, "mean_difference": 0.09, "mean_absolute_difference_as_percent_of_the_mean_size": 6.8, "mean_absolute_difference_in_changes_between_members_as_percent_of_their_mean_size": 10.4}, "RPBE against r²SCAN+rVV10": {"on_each_member's_sign": {"agree": 8, "disagree": 0}, "on_each_pair's_order": {"agree": 25, "disagree": 0, "too_close_to_tell": 3}, "mean_difference": -0.289, "mean_absolute_difference_as_percent_of_the_mean_size": 21.8, "mean_absolute_difference_in_changes_between_members_as_percent_of_their_mean_size": 17.1}}}]}